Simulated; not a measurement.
{"formula": "SrCu2In3", "space_group": "P6/mmm", "property": "Bader charges", "method": {"name": "r²SCAN, with Bader's analysis of the density", "program": "our DFT code", "known_error": "In our tests on over 100 crystals, our DFT code's and VASP's mean charges of an element differed by 0.01 e in the median, and by about 0.3 e at most, in perchlorates, where our DFT code's match a calculation with all the electrons."}, "notes": ["A Bader charge is not an oxidation state: in a salt it's usually smaller, and in an alloy it also counts how the atoms share the space.", "Our own script averages the atoms' charges, and gives any maximum of the density on a bond between two like atoms of a non-metal or metalloid to those atoms.", "Electrons between the atoms, as in an electride, count as an atom's unless the density has a maximum there."], "structure": {"cell": {"a": 5.977, "c": 4.265}, "sites": [["Sr", "1a", 0, 0, 0], ["Cu", "2c", "1/3", "2/3", 0], ["In", "3g", 0.5, 0, 0.5]], "relaxed_in": "r²SCAN", "starting_structure": "a calculated one from the Alexandria database"}, "values": {"mean_charges_e": {"Sr": 1.37, "Cu": -0.37, "In": -0.21}, "mean_basin_volumes_Å3": {"Sr": 20.6, "Cu": 18.0, "In": 25.2}}, "ground_state": {"method": "r²SCAN", "program": "our DFT code", "energy_above_hull_meV_per_atom": 95, "magnetic_order": "none"}, "run_times": {"this_property": ["Our DFT code, r²SCAN single point with Bader charges (6 atoms, 768 k-points): 20 s on 4 vCPUs (Intel Xeon)."]}}